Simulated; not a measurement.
{"series": "Knocking Hf, kicked with any ligands of its own, off fluorinated monoclinic HfO₂(001), with 7.6 bridging F per nm², along the normal, after a modification (1 in the cell, or 0.9 per nm²)", "what_changes": "the modifier, and with it the site", "about": "These values are gathered from the members' own records, and the series may have further members that aren't given here. A pair of members is compared in the methods that have both. The methods disagree on it if two put it in opposite orders, each by more than any stated margin, and it's otherwise too close to tell if one is within that margin. Signs are counted likewise. A percentage is null where the mean size is within the margin. Agreement between methods doesn't show that they're right.", "quantities": [{"quantity": "the least kick that takes it off, in eV", "methods_and_checks": ["Molecular dynamics in r²SCAN in VASP, on few k-points, with each threshold found to within 3%. Where surfaces are compared, each has one site, chosen for its few bonds to the host, and beside a foreign atom if any is. It needn't be the easiest site. A group's atoms all get the same velocity, and the threshold for a recoil of just one of them could be quite different. A sample was searched again in other functionals. Three thresholds in r²SCAN were checked against electron-beam damage. A threshold's largest part is the energy to free an atom, which was checked by 24 elements' cohesive energies, without zero-point or spin–orbit terms. In r²SCAN those are a mean of 0.36 eV (6%) off, and the differences between elements 0.51 eV (25%), of which 94% have the right sign. The three thresholds meet the marks that were set beforehand, and those differences miss theirs, of 20%. Neither check has a surface of this sort, so it's unchecked."], "members": [{"member": "O replaced by 2 F: HfF from atom 90, with 6 bonds to F and O", "note": "HfF₄ leaves. Its own record lists doubts.", "r²SCAN": 15.8}, {"member": "added HF: HfF from atom 88, with 6 bonds to F and O", "note": "HfF₃(OH) leaves. Its own record lists doubts.", "r²SCAN": 13.8}]}, {"quantity": "the frozen removal energy, in eV", "methods_and_checks": ["In VASP, on few k-points. The energy to take the kicked atoms far away with every atom frozen, theirs and the slab's, as single points on the r²SCAN structure. The slab and the free atoms are each neutral, and each the lowest that a few starting spins led to. The other methods start from r²SCAN's electronic states, and only rVV10 has long-range dispersion. Nothing relaxes, so it's more than a desorption energy. It can't be measured."], "members": [{"member": "O replaced by 2 F: HfF from atom 90, with 6 bonds to F and O", "note": "Its own record lists doubts.", "r²SCAN": 20.93, "r²SCAN+rVV10": 21.31, "PBEsol": 20.34, "RPBE": 18.2, "HSE06": 21.03}, {"member": "added HF: HfF from atom 88, with 6 bonds to F and O", "note": "Its own record lists doubts.", "r²SCAN": 20.76, "r²SCAN+rVV10": 21.14, "PBEsol": 20.27, "RPBE": 18.06, "HSE06": 20.85}], "agreement": {"margin": 0.1, "all methods": {"on_each_member's_sign": {"agree": 2, "disagree": 0}, "on_each_pair's_order": {"agree": 0, "disagree": 0, "too_close_to_tell": 1}}, "r²SCAN+rVV10 against r²SCAN": {"on_each_member's_sign": {"agree": 2, "disagree": 0}, "on_each_pair's_order": {"agree": 1, "disagree": 0}, "mean_difference": 0.38, "mean_absolute_difference_as_percent_of_the_mean_size": 1.8, "mean_absolute_difference_in_changes_between_members_as_percent_of_their_mean_size": 0.0}, "PBEsol against r²SCAN": {"on_each_member's_sign": {"agree": 2, "disagree": 0}, "on_each_pair's_order": {"agree": 0, "disagree": 0, "too_close_to_tell": 1}, "mean_difference": -0.54, "mean_absolute_difference_as_percent_of_the_mean_size": 2.6, "mean_absolute_difference_in_changes_between_members_as_percent_of_their_mean_size": 58.8}, "RPBE against r²SCAN": {"on_each_member's_sign": {"agree": 2, "disagree": 0}, "on_each_pair's_order": {"agree": 1, "disagree": 0}, "mean_difference": -2.72, "mean_absolute_difference_as_percent_of_the_mean_size": 13.0, "mean_absolute_difference_in_changes_between_members_as_percent_of_their_mean_size": 17.6}, "HSE06 against r²SCAN": {"on_each_member's_sign": {"agree": 2, "disagree": 0}, "on_each_pair's_order": {"agree": 1, "disagree": 0}, "mean_difference": 0.095, "mean_absolute_difference_as_percent_of_the_mean_size": 0.5, "mean_absolute_difference_in_changes_between_members_as_percent_of_their_mean_size": 5.9}}}]}